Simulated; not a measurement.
{"formula": "K3Cu2O4", "space_group": "Cmcm", "property": "refractive index and optical absorption", "method": {"name": "r²SCAN by independent particles, moved to HSE06's gap, without excitons, local fields, phonons or spin–orbit coupling", "program": "dft", "known_error": "We have no test on magnets, and in our tests on 54 other crystals with direct gaps over 1.2 eV, it missed the refractive index measured below the gap by 3% on average."}, "notes": ["HSE06 can hold up moments and open a false gap in a compound of more than divalent copper that is really a metal.", "The onsets share the error of HSE06's gap. In our tests on nine magnetic oxides of copper, HSE06's gap was always wider than the measured one, by 1.4 eV on average.", "The remaining notes are on the crystal's structure and ground state.", "r²SCAN can choose the wrong magnetic order, or give one to a crystal that really has none."], "caution": "Some of these results are doubtful; see the notes after them.", "values": {"refractive_index_at_long_wavelengths": 1.9, "electronic_permittivity": 3.6, "refractive_index_at_589_nm": 2.09, "refractive_index_at_589_nm_by_polarisation": {"along a": 1.99, "along b": 1.73, "along c": 2.49}, "birefringence_at_long_wavelengths": 0.403, "birefringence_at_589_nm": 0.759, "abbe_number": null, "onset_of_direct_absorption_at_1_per_μm_eV": 2.19, "onset_above_band_gap_eV": 0.05, "onset_of_direct_absorption_at_10_per_μm_eV": 3.3, "direct_absorption_at_589_nm_per_μm": 0, "efficiency_of_an_ideal_solar_cell_0.5_μm_thick_by_direct_absorption_percent": 12.6}, "structure": {"cell": {"a": 6.084, "b": 8.984, "c": 10.823}, "sites": [["K", "4c", 0, 0.304, 0.25], ["K", "8f", 0, 0.3474, 0.5678], ["Cu", "4a", 0, 0, 0], ["Cu", "4c", 0, 0.9361, 0.25], ["O", "16h", 0.2047, 0.0641, 0.6128]], "relaxed_in": "r²SCAN", "starting_structure": "a calculated one from the Materials Project"}, "ground_state": {"method": "r²SCAN", "program": "dft", "energy_above_hull_meV_per_atom": 0, "magnetic_order": "antiferromagnetic"}, "notes_on_the_results": {"notes": ["Every transition is moved up by 1.60 eV, which makes the least direct gap 2.19 eV, as in HSE06. The band gap in HSE06 is 2.14 eV, and without phonons nothing is absorbed between the two.", "The transition across r²SCAN's least direct gap is weak: its Kane energy 2|p|²/m is 0.01 eV, as a mean over polarisations (0.00 along a, 0.00 along b and 0.04 along c). That is summed over the 2 transitions within about 0.03 eV of the lowest. No transition at that point up to 3.0 eV higher has a mean Kane energy of 1 eV.", "Some polarisation reaches 1 per μm at 2.19 eV, but from 2.74 to 3.26 eV none does, and only at 3.34 eV do they all. By axis, it is first reached at 2.30 eV along a, 3.34 eV along b and 2.19 eV along c. In between, the strongest absorption falls back to 0.00 per μm, at 2.88 eV.", "Up to 9 eV, the mean ε₂, smoothed, has 6 peaks, of which the lowest in energy and the most prominent are 0.83 at 2.3 eV, 1.9 at 3.4 eV, 3.9 at 5.2 eV and 3.9 at 6.8 eV.", "The mean index doesn't rise from 656 nm to 486, where it is 2.01 and 1.90, so it has no Abbe number.", "Sunlight (AM1.5G) offers 11.7 mA/cm² above the band gap of 2.14 eV, of which a film 500 nm thick on a mirror, with no reflection at its front, absorbs 7.5. With only the radiative loss of a perfect absorber with that gap, a film's efficiency would be 12.6%. That is as uncertain as the absorption near the edge.", "The shift exceeds the gap that it corrects, so the strength of the absorption near the edge is uncertain. Where that absorption is strong, the index is uncertain too, even at long wavelengths. In a magnet one shift for all transitions is crude, and those within an ion's own shell, which colour many such crystals, are missing.", "A weaker band lies below the main absorption, and the onset at 1 per μm may be either's.", "The remaining notes are on the crystal's structure and ground state.", "Without a U, the gap in r²SCAN of a compound with moments on an open d shell can be several times too narrow."]}, "run_times": {"this_property": ["HSE06 single point with band energies (36 atoms, 12 k-points, bands at 8 k-points, spin-polarised): 1.7 min on 32 vCPUs (AMD EPYC).", "r²SCAN single point with independent-particle optics, 2 runs (36 atoms, 72 k-points, spin-polarised): 2.1 min (1 k-point for the optics, 48 empty bands) and 75 min (120 empty bands) on 16 vCPUs (AMD EPYC).", "Together these used 21 vCPU-hours."]}}